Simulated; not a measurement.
{"formula": "Rb2CoO3", "space_group": "Cmce", "property": "Bader charges", "method": {"name": "r²SCAN+U (U = 2.3 eV on Co), with Bader's analysis of the density", "program": "our DFT code", "known_error": "In our tests on over 100 crystals, our DFT code's and VASP's mean charges of an element differed by 0.01 e in the median, and by about 0.3 e at most, in perchlorates, where our DFT code's match a calculation with all the electrons."}, "notes": ["A Bader charge is not an oxidation state: in a salt it's usually smaller, and in an alloy it also counts how the atoms share the space.", "Our own script averages the atoms' charges, and gives any maximum of the density on a bond between two like atoms of a non-metal or metalloid to those atoms.", "The remaining notes are on the crystal's structure and ground state.", "In our tests on oxides, the gap in r²SCAN with a U missed measured ones by 0.5 eV on average, and was about as often too wide as too narrow.", "r²SCAN+U can choose the wrong magnetic order, or give one to a crystal that really has none."], "structure": {"cell": {"a": 5.846, "b": 11.825, "c": 13.163}, "sites": [["Rb", "8f", 0, 0.0587, 0.1405], ["Rb", "8f", 0, 0.1363, 0.5751], ["Co", "8f", 0, 0.2432, 0.3293], ["O", "8e", 0.25, 0.2733, 0.25], ["O", "8f", 0, 0.0988, 0.3606], ["O", "8f", 0, 0.1682, 0.9356]], "relaxed_in": "r²SCAN+U (U = 2.3 eV on Co)", "starting_structure": "a calculated one from the Materials Cloud three-dimensional crystals database, as copied in the data set Massive Atomic Diversity"}, "values": {"mean_charges_e": {"Rb": 0.85, "Co": 1.67, "O": -1.13}, "mean_basin_volumes_Å3": {"Rb": 25.9, "Co": 9.2, "O": 17.6}}, "ground_state": {"method": "r²SCAN+U", "program": "our DFT code", "energy_above_hull_meV_per_atom": 0, "magnetic_order": "antiferromagnetic"}, "run_times": {"this_property": ["Our DFT code, r²SCAN+U single point with Bader charges (48 atoms, 60 k-points, spin-polarised): 2.7 min on 16 vCPUs (AMD EPYC)."]}}